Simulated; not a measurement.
{"fragment": "Mo(CO)", "formula": "MoCO", "covered_by": "CO*, 10 in the cell, or 8.9 a nm²", "face": "Mo(110)", "about": "Part of a network of reactions for the thermal atomic layer deposition of Mo on itself. The slab was cut from the crystal at rev-vdW-DF2's lattice (a = 3.149 Å), and is 6.7 Å thick, with its lowest 50% of atoms held. In rev-vdW-DF2's tests of this slab with Cl, CO and an adatom, a finer k-mesh than the energies' moved an energy of adsorption by up to 0.03 eV (1.5%), a wider cell (where the site was the same) by 0.02 eV (0.8%), and more held layers by 0.02 eV (0.9%), where the percentages are of those energies' mean size. ", "method": "Plane-wave PAW DFT in our DFT code. rev-vdW-DF2 made the structures and vibrations, from starts that learned potentials proposed, and r²SCAN+rVV10, optB88-vdW and RPBE are single points on those structures. optB88-vdW is close kin to rev-vdW-DF2, so their agreement shows little. RPBE has no dispersion, so it binds large fragments too weakly, to the slab and to each other. A star marks what is adsorbed. Energies are electronic, with no zero-point energy unless they say so. PET-MAD ran with D3 dispersion. The layer's copies are spectators, and whatever the equation names is added to them. Every structure has that same count, which stay whole on the slab but are arranged anew, and its energy is taken against the layer alone, as its own search arranged it, which needn't be the lowest way. What is added can squeeze the spectators into the rest of a small cell, which can cost more than on a wide face at this coverage. Only a metal atom that is added, bare or in a complex, may bond to spectators, and not if one of its ligands is their like. Any other bond to one counts as another species, and so as another step. Whether such a layer would form, or last at a process's temperature, isn't tested here.", "the_layer_alone_in_rev-vdW-DF2": {"copies_by_their_bonds": {"C to 3 Mo": 6, "C to 1 Mo": 3, "C to 2 Mo": 1}}, "known_errors": ["Against 9 binding energies of H, O and small molecules on Ru, Rh and Ir, derived from measurements, the mean absolute error was 0.33 eV (29% of the mean size) in rev-vdW-DF2, 0.49 (43%) in r²SCAN+rVV10, 0.33 (29%) in optB88-vdW and 0.29 (25%) in RPBE. In rev-vdW-DF2, all of them were too strong. RPBE's error is mostly that of NH₃ and two alkanes, which it binds too weakly or not at all. In rev-vdW-DF2, 7 differences between them of over 0.2 eV (0.61 on average) were 25% off, and 100% had the right sign. So rev-vdW-DF2 missed our pass mark (0.2 eV and 25%, with differences under 50% off and 85% right in sign). Trends between faces are barely tested. No measured case had a halogen, a precursor or a large ligand, or was on Mo or a compound.", "In all 26 whole reactions that were checked against tabulated enthalpies (of metal halides, carbonyls and RuO₄), all four methods put the way from the gaseous precursor to the film too far uphill, by a mean 1.6 to 1.9 eV a molecule (47% to 57% of the mean size). Their spread doesn't show this error, and how it's shared among the steps is unknown.", "That check is of clean faces. Among spectators only two values were checked, water's binding among O on Ru and CO's barrier to burning among O on Rh (with 0.44 of a layer, against the measured 0.5), and the mean absolute error was 0.18 eV (20% of the mean size) in rev-vdW-DF2, 0.33 (37%) in r²SCAN+rVV10, 0.18 (21%) in optB88-vdW and 0.27 (30%) in RPBE. These are too few for a pass.", "A lower arrangement may exist. A fragment that is no step's reactant has seldom had such a start.", "Of 161 random states and tops on covered faces, a search twice as long from another seed found one lower by over 0.1 eV for 29 (18%), by 1.12 eV at most, and only a higher one for 25. It found one for 1 of the 2 that had none.", "In 14 random cases with no spin in the narrower cells, VASP's r²SCAN+rVV10 gave the saddles' heights over their two ends within 0.008 eV of this program's on average (1.0% of their mean size), and 0.04 eV at worst."], "outcome": "The learned potential PET-MAD found no minimum in which it and the layer both stay whole, with no bond between them that would count here as another species. So DFT didn't run it, which doesn't show that it can't bind.", "its_starts": "it bonded to a spectator (56 starts)", "run_times": ["a search for a fragment's layers with the learned potential PET-MAD (104 atoms): 2,762 s on 16 vCPUs (AMD EPYC).", "anneals by molecular dynamics, and relaxations with a learned potential, and not DFT (84 atoms): 120 s on one shared H100.", "relaxations with a learned potential, and not DFT (84 atoms): 2 s on one shared H100.", "rev-vdW-DF2 relaxation of a slab in our DFT code, 4 runs (84 atoms): 141 to 297 s each on 16 vCPUs (AMD EPYC).", "rev-vdW-DF2 single point on a slab in our DFT code, with a search for lower electronic states (84 atoms): 256 s on 16 vCPUs (AMD EPYC).", "a search for a fragment's poses with the learned potential PET-MAD (67 atoms): 124 s on 16 vCPUs (AMD EPYC).", "a search for a fragment's poses among spectators with the learned potential PET-MAD (87 atoms): 227 s on 16 vCPUs (AMD EPYC)."]}